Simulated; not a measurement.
{"formula": "KTaO3", "space_group": "Pm-3m", "property": "the electronic and static permittivities, Born charges and optical vibrations at Γ", "method": {"name": "the dielectric response, starting from the crystal as relaxed in RPBE", "program": "our DFT code", "run_in": "RPBE", "as_run": ["Our DFT code calculated the response to a field and the vibrations at Γ by perturbation theory in RPBE, for the relaxed crystal."], "by_quantity": ["birefringence: RPBE, of the electrons alone, at long wavelengths; in size", "refractive index: RPBE, of the electrons alone, at long wavelengths"], "in_general": "Perturbation theory gives the electronic permittivity and, except in most magnets, the Born charges. Where it can't take the ground state's functional, another stands in. Harmonic vibrations give the ions' part. Against measurements, r²SCAN's electronic permittivity was typically 5% off (HSE06's 2%), at worst 31% high or 66% low, and the top frequency 3%. Across 120 crystals, r²SCAN's static permittivity was typically 4% off below 20, and 21% above. Our DFT code gives the electrons' response and force constants. A repeat uses VASP. Our own scripts take slopes where runs give only forces or Berry phases, impose symmetry and sum rules, find the modes, and apply Gonze and Lee's formulas."}, "notes": ["Our DFT code calculated the response to a field and the vibrations at Γ by perturbation theory in RPBE, for the relaxed crystal."], "caution": "Some of these results are doubtful; see the notes after them.", "values": {"electronic_permittivity": 5.41, "static_permittivity": null, "refractive_index": 2.326, "birefringence": 0, "lowest_optical_vibration_at_Γ_in_cm⁻¹": -142, "highest_vibration_at_Γ_without_the_longitudinal_shift_in_cm⁻¹": 481, "highest_vibration_at_Γ_with_the_longitudinal_shift_in_cm⁻¹": 733}, "structure": {"cell": {"a": 4.055}, "sites": [["K", "1a", 0, 0, 0], ["Ta", "1b", 0.5, 0.5, 0.5], ["O", "3c", 0, 0.5, 0.5]], "relaxed_in": "RPBE", "starting_structure": "a measured one from the Crystallography Open Database"}, "notes_on_the_results": {"notes": ["Electronic permittivity ε∞, with the ions held: 5.41. Well below the gap and above the vibrations, the mean gives a refractive index of 2.326.", "Born charges in e, as means over directions: K +1.15, Ta +8.78, O −3.31 (principal values −6.64, −1.65 and −1.65).", "The static permittivity is too unsure to count as a result. A vibration at Γ is imaginary, at 142i cm⁻¹, so in RPBE the crystal would distort, unless zero-point motion or heat holds it. The ions' response holds only at a minimum. Moving the atoms along the vibration at 142i cm⁻¹ would lower the space group to P4mm, R3m or Amm2, or further, depending on how its components are combined. From the electrons and the real vibrations alone, the static permittivity would be 11.5.", "Optical vibrations at Γ, without the longitudinal shift, in cm⁻¹: 142i* (×3), 175* (×3), 272 (×3), 481* (×3). Those marked * are infrared-active. The lowest one's kinetic energy is 74% O and 24% Ta, and the highest one's 100% O. With the field that a long polar wave brings, the highest frequency in any direction is 733 cm⁻¹, and that vibration's kinetic energy is 92% O."], "on_the_method": {"caveats": ["The static permittivity is too unsure to count as a result. A vibration at Γ is imaginary, at 142i cm⁻¹, so in RPBE the crystal would distort, unless zero-point motion or heat holds it."]}}, "run_times": {"this_calculation": ["Our DFT code, RPBE DFPT Γ-point phonons, permittivity and Born charges with their ground state (5 atoms, 256 k-points, 256-point k-mesh for the field's response in a reduced basis): 37 s on 4 vCPUs (AMD EPYC)."]}}